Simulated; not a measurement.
{"formula": "BaFeN2", "space_group": "Cmce", "property": "phonon spectrum", "method": {"name": "harmonic phonons by finite displacements in r²SCAN", "program": "The DFT code for the forces and phonopy 4.13 for the interpolation, with our own scripts for the force constants and sums", "known_error": "In our tests of r²SCAN on magnetic insulators, mostly with a U, the highest optical frequency at Γ, without any longitudinal shift, was typically 1% from the measured one and at worst 35% (17 crystals), and the entropy, which lacks the spins' part, up to 22% too low (4)."}, "notes": ["The force constants are from frozen waves at 6 distinct wavevectors, on a superlattice that is at least 11 Å across.", "Its magnetic state has less symmetry than its space group, as has any distortion that comes with it, which can split modes, and where it makes two kinds of one named point, the softer is listed.", "The LO–TO splitting is from Born charges and ε∞ found by perturbation theory with PBEsol+U, on the crystal as relaxed in PBEsol+U, with a U of 3.5 eV on Fe, so the longitudinal modes and the highest frequency are less sure than the rest.", "The optical frequencies at Γ are without the shift of the longitudinal modes.", "The sums over the modes are given whether or not the crystal survives to each temperature, and leave out anharmonicity, thermal expansion and the spins' part.", "An instability between the calculated wavevectors could be missed, as could a weak one to a uniform strain.", "The Debye temperature is that of a Debye spectrum with the same mean frequency, and can lie far from the usual one, which rests on the sound waves.", "The dispersion's lines are in the reciprocal axes of the conventional cell, and run from Γ up to the wave that doubles the primitive cell. A point with * is interpolated, which is least sure for the lowest branches, and can make a real mode imaginary. At ζ = 0 the longitudinal modes have their shift for that direction.", "Wavevectors q are in the reciprocal axes of the conventional cell. After ≡ comes the shortest equivalent one.", "The remaining notes are on the crystal's structure and ground state.", "r²SCAN can choose the wrong magnetic order, or give one to a crystal that really has none."], "caution": "The crystal's structure or ground state is in some doubt; see the notes after the results.", "values": {"has_imaginary_modes": false, "highest_frequency_cm-1": 813, "optical_frequencies_at_gamma_cm-1": [56, 71, 81, 89, 90, 107, 107, 108, 112, 113, 116, 125, 132, 154, 154, 165, 184, 188, 210, 220, 220, 289, 292, 298, 305, 323, 331, 347, 350, 381, 402, 414, 434, 461, 462, 498, 504, 595, 606, 668, 691, 764, 766, 771, 781], "highest_longitudinal_frequency_at_gamma_cm-1": 813, "frequencies_at_zone_boundary_cm-1": {"q = (1, 0, 0) ≡ (0, 1, 0)": [31, 39, 54, 72, 77, 78, 83, 96, 98, 107, 115, 121, 126, 126, 133, 134, 158, 166, 175, 184, 187, 207, 221, 225, 282, 289, 300, 302, 311, 334, 346, 350, 374, 399, 418, 436, 463, 473, 486, 508, 596, 647, 670, 696, 765, 766, 771, 783], "q = (0, 0, 1/2)": [32, 32, 48, 48, 81, 81, 92, 92, 95, 95, 105, 105, 125, 125, 126, 126, 141, 141, 186, 186, 220, 220, 227, 227, 277, 277, 286, 286, 343, 343, 346, 346, 408, 408, 410, 410, 465, 465, 501, 501, 602, 602, 683, 683, 764, 764, 786, 786], "q = (1, 0, 1/2) ≡ (0, 1, 1/2)": [61, 61, 74, 74, 82, 82, 86, 86, 97, 97, 103, 103, 122, 122, 126, 126, 161, 161, 188, 188, 217, 217, 220, 220, 278, 278, 286, 286, 338, 338, 340, 340, 405, 405, 410, 410, 468, 468, 495, 495, 620, 620, 682, 682, 765, 765, 784, 784], "q = (1/2, 1/2, 0)": [63, 63, 68, 69, 75, 77, 79, 82, 98, 100, 109, 115, 121, 122, 143, 145, 172, 175, 205, 206, 219, 219, 244, 248, 257, 265, 296, 296, 315, 316, 354, 355, 388, 394, 427, 430, 466, 475, 495, 496, 595, 600, 669, 672, 771, 772, 793, 796], "q = (1/2, 1/2, 1/2)": [66, 66, 71, 71, 83, 83, 86, 86, 97, 97, 115, 115, 127, 127, 142, 142, 161, 161, 208, 208, 225, 225, 246, 246, 258, 258, 309, 309, 319, 319, 336, 336, 405, 405, 420, 420, 470, 470, 497, 497, 597, 597, 671, 671, 770, 770, 798, 798]}, "dispersion_cm-1": {"(ζ, 0, 0)": {"ζ = 0": [0, 0, 0, 56, 71, 81, 89, 90, 107, 108, 111, 113, 116, 125, 126, 132, 154, 154, 165, 184, 188, 210, 220, 220, 289, 291, 298, 306, 323, 331, 347, 366, 381, 402, 414, 434, 461, 462, 498, 504, 595, 606, 668, 691, 765, 771, 781, 813], "ζ = 1/2*": [49, 50, 70, 70, 76, 83, 88, 100, 102, 103, 105, 106, 117, 119, 144, 147, 173, 174, 204, 206, 217, 221, 244, 246, 261, 261, 295, 296, 314, 319, 350, 359, 388, 393, 425, 432, 471, 473, 488, 501, 589, 606, 667, 674, 771, 772, 793, 797], "ζ = 1": [31, 39, 54, 72, 77, 78, 83, 96, 98, 107, 115, 121, 126, 126, 133, 134, 158, 166, 175, 184, 187, 207, 221, 225, 282, 289, 300, 302, 311, 334, 346, 350, 374, 399, 418, 436, 463, 473, 486, 508, 596, 647, 670, 696, 765, 766, 771, 783]}, "(0, ζ, 0)": {"ζ = 0": [0, 0, 0, 56, 71, 81, 90, 90, 107, 107, 112, 112, 114, 125, 132, 154, 154, 164, 165, 184, 188, 210, 220, 225, 289, 292, 298, 305, 323, 334, 347, 350, 385, 402, 414, 434, 462, 468, 498, 504, 595, 644, 670, 691, 765, 766, 771, 782], "ζ = 1/2*": [21, 26, 64, 67, 70, 76, 84, 86, 99, 102, 112, 113, 115, 131, 132, 154, 155, 163, 171, 183, 188, 210, 223, 223, 286, 290, 299, 304, 317, 335, 346, 350, 379, 401, 416, 435, 464, 467, 496, 504, 596, 645, 670, 694, 765, 766, 771, 782], "ζ = 1": [31, 39, 54, 72, 77, 78, 83, 96, 98, 107, 115, 121, 126, 126, 133, 134, 158, 166, 175, 184, 187, 207, 221, 225, 282, 289, 300, 302, 311, 334, 346, 350, 374, 399, 418, 436, 463, 473, 486, 508, 596, 647, 670, 696, 765, 766, 771, 783]}, "(0, 0, ζ)": {"ζ = 0": [0, 0, 0, 56, 71, 81, 89, 90, 107, 107, 108, 112, 113, 116, 132, 140, 154, 154, 167, 184, 195, 210, 220, 220, 289, 291, 299, 305, 323, 331, 350, 356, 381, 402, 414, 435, 461, 463, 498, 504, 597, 606, 668, 694, 765, 766, 781, 795], "ζ = 1/4*": [16, 23, 49, 55, 66, 84, 85, 86, 100, 105, 106, 113, 118, 119, 132, 133, 146, 146, 175, 198, 201, 201, 231, 232, 277, 282, 296, 297, 333, 335, 350, 352, 391, 404, 412, 427, 462, 464, 499, 503, 599, 605, 673, 691, 764, 765, 782, 792], "ζ = 1/2": [32, 32, 48, 48, 81, 81, 92, 92, 95, 95, 105, 105, 125, 125, 126, 126, 141, 141, 186, 186, 220, 220, 227, 227, 277, 277, 286, 286, 343, 343, 346, 346, 408, 408, 410, 410, 465, 465, 501, 501, 602, 602, 683, 683, 764, 764, 786, 786]}}, "density_of_states": {"bin_width_cm-1": 50, "percent_of_modes": [2, 18, 14, 8, 9, 6, 9, 4, 6, 7, 1, 2, 2, 4, 0, 8, 0]}, "mean_frequency_cm-1": 309, "mean_frequency_by_element_cm-1": {"Ba": 93, "Fe": 291, "N": 426}, "debye_temperature_of_the_mean_frequency_K": 593, "widest_gap_cm-1": 80, "branch_groups": [{"branches": 32, "range_cm-1": [0, 366], "kinetic_energy_percent": {"Ba": 37, "N": 36, "Fe": 27}}, {"branches": 4, "range_cm-1": [374, 436], "kinetic_energy_percent": {"N": 54, "Fe": 46}}, {"branches": 2, "range_cm-1": [461, 475], "kinetic_energy_percent": {"N": 78, "Fe": 22}}, {"branches": 2, "range_cm-1": [486, 508], "kinetic_energy_percent": {"N": 91}}, {"branches": 2, "range_cm-1": [588, 647], "kinetic_energy_percent": {"N": 78, "Fe": 21}}, {"branches": 2, "range_cm-1": [665, 696], "kinetic_energy_percent": {"N": 91}}, {"branches": 4, "range_cm-1": [764, 813], "kinetic_energy_percent": {"N": 89, "Fe": 11}}], "zero_point_energy_meV_per_atom": 57.5, "vibrational_free_energy_meV_per_atom": {"50 K": 57, "100 K": 54, "200 K": 41, "298 K": 19, "600 K": -86, "1000 K": -281}, "vibrational_entropy_J_per_K_mol_atoms": {"50 K": 2.8, "100 K": 8.2, "200 K": 17.7, "298 K": 25.1, "600 K": 40.4, "1000 K": 52.7}, "isochoric_heat_capacity_J_per_K_mol_atoms": {"50 K": 5.2, "100 K": 10.6, "200 K": 16.8, "298 K": 20.0, "600 K": 23.4, "1000 K": 24.3}, "isochoric_specific_heat_at_298_K_J_per_g_K": 0.362, "mean_on_site_force_constant_N_per_m": {"Ba": 80, "Fe": 372, "N": 188}, "rms_displacement_along_one_axis_at_298_K_Å": {"Ba": 0.097, "Fe": 0.08, "N": 0.107}, "rms_displacement_along_one_axis_at_0_K_Å": {"Ba": 0.039, "Fe": 0.039, "N": 0.064}, "rms_displacement_by_axis_at_298_K_Å": {"Ba": {"a": 0.1, "b": 0.097, "c": 0.092}, "Fe": {"a": 0.078, "b": 0.084, "c": 0.076}, "N": {"a": 0.103, "b": 0.119, "c": 0.098}}}, "structure": {"cell": {"a": 5.784, "b": 11.34, "c": 7.709}, "sites": [["Ba", "8f", 0, 0.1609, 0.0619], ["Fe", "8f", 0, 0.0508, 0.6353], ["N", "8e", 0.25, 0.4002, 0.25], ["N", "8f", 0, 0.1092, 0.4111]], "relaxed_in": "r²SCAN", "starting_structure": "a calculated one, made by putting other elements into a structure from the Materials Project or the Crystallography Open Database and relaxing it with the learned potential PET-OMat"}, "ground_state": {"method": "r²SCAN", "program": "dft", "energy_above_hull_meV_per_atom": 0, "magnetic_order": "antiferromagnetic"}, "notes_on_the_results": {"notes": ["The zone's boundary is listed only where a wave doubles the cell. The softest mode there has 62% of its kinetic energy on Ba, 26% on Fe and 12% on N.", "The forces are those of its calculated antiferromagnetic order at 0 K.", "The remaining notes are on the crystal's structure and ground state.", "Learned potentials relaxed some other structures of this formula and put them higher, and DFT didn't calculate them, so one may still be lower.", "In its magnetic order, a distortion shifts atoms by up to 0.06 Å, which is averaged out in the structure that is given.", "Without a U, the gap in r²SCAN of a compound with moments on an open d shell can be several times too narrow."]}, "run_times": {"this_property": ["r²SCAN single point, 124 runs (spin-polarised): from 39 s (16 atoms, 256 k-points) to 4.5 min (32 atoms, 128 k-points) on 16 vCPUs, summing to 3.9 h.", "PBEsol+U single point, 4 runs (16 atoms, spin-polarised): from 10 s (24 k-points, light settings) to 20 s (45 k-points) on 4 vCPUs (AMD EPYC), summing to 59 s.", "PBEsol+U single point (16 atoms, 192 k-points, spin-polarised): 22 s on 16 vCPUs (AMD EPYC).", "PBEsol+U search for the lowest filling of the orbitals, 2 runs (16 atoms, 18 k-points, spin-polarised, light settings): 18 to 22 s each on 4 vCPUs (AMD EPYC).", "PBEsol+U relaxation, 2 runs (16 atoms, spin-polarised): 26 s (160 k-points, 2 steps) and 37 s (72 k-points, 11 steps) on 16 vCPUs (AMD EPYC).", "PBEsol+U single point with band energies, 2 runs (16 atoms, 160 k-points, spin-polarised): 23 s (bands at 19 k-points) and 44 s (bands at 156 k-points) on 16 vCPUs (AMD EPYC).", "PBEsol+U DFPT permittivity and Born charges with their ground state (16 atoms, 160 k-points, further k-points of its own for the field's response, spin-polarised): 2.7 min on 16 vCPUs (AMD EPYC).", "phonopy, phonon spectrum and thermal properties from given force constants (16 atoms): 4 s on 4 vCPUs (AMD EPYC).", "phonopy, phonon density of states from given force constants (16 atoms): 2 s on 4 vCPUs (AMD EPYC).", "phonopy, phonon dispersion from given force constants (16 atoms): 2 s on 4 vCPUs (AMD EPYC).", "Together these used 64 vCPU-hours."]}}